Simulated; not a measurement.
{"formula": "EuPd2Si2", "space_group": "I4/mmm", "property": "relaxed structure and ground state", "method": {"name": "r²SCAN0", "program": "dft", "in_general": "The crystal is relaxed with density functional theory in a plane-wave PAW code, using r²SCAN0, a hybrid of r²SCAN with a quarter of exact exchange, with spin. DFT starts from a learned potential's guess (PET-MAD or PET-OMat) where that lies near the starting structure, and from the starting structure too where the guess goes far. A few collinear magnetic orders are tried wherever a moment survives, and the relaxation keeps the starting symmetry unless such an order lowers it. All this is at 0 K, for perfectly ordered crystals, without zero-point energy, spin–orbit coupling, a Hubbard U or long-range dispersion forces. Here r²SCAN relaxes each crystal first and searches its magnetic orders. r²SCAN0 then relaxes it again on a coarser k-mesh, and its energy is corrected to the usual mesh by the change that r²SCAN shows between the two. In HSE06, where we tested it, that leaves an error of about 2 meV per atom in an insulator, and up to 20 in a metal. Where both functionals give a crystal no moments and a gap of over 0.15 eV, and r²SCAN shows that the coarser mesh displaces its structure, that is corrected in the same way."}, "notes": ["Eu's 4f electrons are in the valence. Functionals often place such levels poorly, and we haven't tested r²SCAN0 on them.", "r²SCAN0 began from r²SCAN's result, and ran on a coarser k-mesh. Its energy is corrected to the usual mesh by the change that r²SCAN shows between the two, which in a metal leaves it uncertain by 5 to 20 meV per atom."], "values": {"volume_Å3_per_atom": 17.9, "density_g_per_cm3": 7.81, "formation_energy_eV_per_atom": -0.846, "band_gap_eV": 0.0, "magnetic_order": "antiferromagnetic", "net_spin_moment_μB_per_formula_unit": 0.0, "largest_atomic_spin_moment_μB": 6.93}, "structure": {"cell": {"a": 4.256, "c": 9.882}, "sites": [["Eu", "2a", 0, 0, 0], ["Pd", "4d", 0, 0.5, 0.25], ["Si", "4e", 0, 0, 0.3743]], "relaxed_in": "r²SCAN0", "starting_structure": "a calculated one from the Materials Project", "before_relaxation": {"space_group": "I4/mmm", "cell": {"a": 4.237, "c": 9.953}, "sites": [["Eu", "2a", 0, 0, 0], ["Pd", "4d", 0, 0.5, 0.25], ["Si", "4e", 0, 0, 0.3785]]}}, "notes_on_the_results": {"notes": ["Relaxed EuPd₂Si₂: space group I4/mmm, 5 atoms in the primitive cell, 17.90 Å³ per atom, 7.81 g/cm³", "Neighbours: Eu has 8 Si at 3.26 Å and 8 Pd at 3.26 Å [2 more Si at 3.70 Å]. Pd has 4 Si at 2.46 Å, 4 Pd at 3.01 Å and 4 Eu at 3.26 Å. Si has 4 Pd at 2.46 Å, 1 Si at 2.48 Å and 4 Eu at 3.26 Å [1 more Eu at 3.70 Å].", "Formation energy: −0.846 eV per atom, from distorted bcc Eu (space group Cmme, antiferromagnetic in the lowest state that our search found in r²SCAN0), fcc Pd (space group Fm-3m, ferromagnetic in the lowest state that our search found in r²SCAN0, unlike the real metal) and Si (space group Fd-3m).", "Magnetism: undecided, since r²SCAN0 can't rank its best parallel and opposed orders. The results here are for the one that is antiferromagnetic, with no net moment. Spins are parallel out to 4.26 Å, and opposed in all of the Eu–Eu pairs at 5.79 Å and in none at 6.02 Å. The spins form alternating (001) layers, 4.9 Å apart. The moments within atomic spheres, whose radii are about 0.4 of each atom's shortest bond and so grow with it, are Eu ±6.93 μB. r²SCAN searched the magnetic orders from four collinear starts, and its best with opposed spins was then relaxed in r²SCAN0, as were parallel spins. In r²SCAN0 it lies 34 meV per Eu below them, give or take 100 on these k-meshes, which is too little to rank them. The order that can't be ranked against this one has a net moment. In r²SCAN itself, the best order with opposed spins lies 19.6 meV per Eu below parallel spins.", "r²SCAN had relaxed the crystal to 17.78 Å³ per atom.", "Band gap (r²SCAN0): none, so it is a metal."]}, "run_times": {"this_calculation": ["r²SCAN single point, 13 runs (spin-polarised): from 7 s (5 atoms, 128 k-points) to 29 s (10 atoms, 486 k-points) on 4 vCPUs (AMD EPYC), summing to 3.4 min.", "r²SCAN single point (10 atoms, 256 k-points, spin-polarised, light settings): 10 s on 16 vCPUs (AMD EPYC).", "r²SCAN relaxation, 2 runs (spin-polarised): 8 s (5 atoms, 512 k-points, 4 steps) and 13 s (10 atoms, 486 k-points, 5 steps) on 16 vCPUs (AMD EPYC).", "r²SCAN0 single point, 4 runs (spin-polarised): from 64 s (5 atoms, 6×6×6 k-mesh) to 3.2 min (10 atoms, 108 k-points) on 16 vCPUs (AMD EPYC), summing to 8.2 min.", "PBEsol+U single point, 4 runs (spin-polarised): from 3 s (5 atoms, 32 k-points) to 6 s (10 atoms, 16 k-points) on 4 vCPUs (AMD EPYC), summing to 19 s.", "PBEsol+U search for the lowest filling of the orbitals, 2 runs (spin-polarised, light settings): 4 s (5 atoms, 32 k-points) and 8 s (10 atoms, 16 k-points) on 4 vCPUs (AMD EPYC).", "r²SCAN0 relaxation, 2 runs (spin-polarised): 5.9 min (5 atoms, 6×6×6 k-mesh, 6 steps) and 13 min (10 atoms, 108 k-points, 8 steps) on 16 vCPUs.", "Together these used 7.7 vCPU-hours."]}}